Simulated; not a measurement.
{"property": "binding of a point defect to a dislocation", "host": "Si", "host_structure": "diamond-cubic", "dislocation": "30° Shockley partial", "burgers_vector": "1/6⟨112⟩, 2.22 Å long", "line": "⟨110⟩", "glide_plane": "{111}", "form": "glide set, with its core atoms paired along the line", "defect": "interstitial Li", "series": ["Interstitials at the 30° Shockley partial in Si, by defect", "Interstitial Li at the dislocations of Si, by dislocation", "Interstitial Li at the 30° Shockley partial in diamond-cubic elements, by host"], "definition": "The defect's energy in the perfect crystal less that at its best place found at the core, each over the same cell without it, so that a positive value means attraction. The defect is defined by the atoms added and removed, and may take any shape. The main value has the Fermi level at the middle of each method's own gap, and on each side the charge that HSE06 makes stable there, among those found. The cores' own bands keep their filling.", "cell": "A periodic cell of 576 atoms, 15.4 Å long along the line, has two straight dislocations of opposite sign, joined by a ribbon of intrinsic stacking fault. Each lies 18 Å from the nearest other, and the cell was strained to cancel its mean stress, except along the line. One dislocation takes the defect.", "method": "Plane-wave PAW DFT in our DFT code, at 0 K, with no vibrations or spin–orbit coupling. Every run has a cutoff of 330 eV (the middle of its fade, and below the program's default for many elements) and Gaussian smearing of 0.01 eV. r²SCAN relaxed the structures, at its own lattice. The values in HSE06 and a dielectric-dependent r²SCAN hybrid (8.5% exact exchange, which is 1/ε∞ in r²SCAN) are single points on those. Each supercell's energy follows our DFT code's search for lower electronic states, magnetic ones included. The reference is a perfect supercell of 576 atoms with the same length along the line. Forces are under 0.02 eV/Å, at the k-point (¼, ¼, ¼). Charged cells have Kumagai and Oba's correction, with r²SCAN's static permittivity (a mean of 11.7), and the two cells are aligned by the potential at the atoms farthest from the cores. A charge counts only where our own test finds its carriers bound to the defect, and not spread through the cell or along a core. A carrier that only a hybrid's own relaxation would trap is missed.", "search": "At the core the learned potential PET-MAD made 96 relaxations, from unlike hollows and other places and from random leaps. At each charge of the main search another learned potential relaxed 76 starts. In 24 more in all, the interstitial had changed places with a near atom. DFT relaxed 8 structures: the lowest of those, and at other charges its own lowest. The perfect crystal was searched likewise, with 2 in DFT.", "known_errors": "This kind of calculation missed its small check against measurements. In Si, r²SCAN binds neutral O 44% and neutral B 90% more strongly than measured, and neutral Au 53% more weakly, though measurements average over sites. A weaker check of sites, mostly against images of nitride alloys, passed with 9 of 10: in eight cases in GaN, AlN and diamond (four from one experiment) r²SCAN puts the solute on the observed side of the core, as its size alone would, and in GaN it picks the dislocation that gathers more Al, but not the one that gathers more Mg. Binding energies in other hosts, and the charge levels, are unchecked. In 15 repeats, a cell with 1.8 times the atoms changed r²SCAN's binding by 0.025 eV (3%) on average, and by up to 0.08 eV (20%) for a charged dopant in GaAs. In 5, a longer line changed it by 0.016 eV (1%) on average. In 29 random cases, two searches from different seeds, one twice as wide and neither with exchanges of atoms, gave main values within 0.05 eV in 25. For a vacancy and an interstitial in SiC they differed by 0.6 and 0.7 eV (19 and 66%). In 6 cases the energy at some charge differed by over 0.1 eV, so the other charges and the levels are less sure. On 67 bindings in 14 semiconductors, r²SCAN in VASP differed by 0.024 eV (2%) on average, and at most by 0.18 eV (43%), for Cu in InP. That leaves out five in which VASP ended in another spin state, and those in which it gave no value. In 58 tests of r²SCAN, PBEsol and RPBE on small cells, these settings gave forces within 0.5% of those at 600 eV with the default cores.", "charge": {"at_the_core": 1, "in_the_perfect_crystal": 1}, "binding_energy_eV": {"r²SCAN": 0.48, "HSE06": 0.44, "dielectric-dependent r²SCAN hybrid": 0.48}, "agreement": "All find attraction. They span 0.04 eV, or 9% of their mean size.", "by_charge": {"+1": {"r²SCAN at the core": "10 Si at 2.67–3.28 Å, 0.0 μB", "r²SCAN in the perfect crystal": "10 Si at 2.44–2.75 Å, 0.0 μB", "binding_eV": {"r²SCAN": 0.48, "HSE06": 0.44}}, "0": {"r²SCAN at the core": "leaves electrons in a band", "r²SCAN in the perfect crystal": "leaves electrons in a band"}}, "charge_levels": {"about": "Transitions between the charges that count, in eV above the perfect crystal's valence edge, so with no shallow, hydrogen-like ones. HSE06 has only the charges that r²SCAN makes stable in or near its gap, at the core or in the crystal. The core's are given only within the window in which the clean core stays neutral, as judged by the clean array's bands and by opening a bond to trap two carriers.", "r²SCAN": {"crystal's_gap": 0.77, "in_the_perfect_crystal": "none found", "window": [0.14, 0.73], "at_the_core": "none found", "binding_eV_with_the_Fermi_level_at_the_window's_ends": [0.48, 0.48]}, "HSE06": {"crystal's_gap": 1.15, "in_the_perfect_crystal": "none found", "window": [0.16, 1.11], "at_the_core": "none found", "binding_eV_with_the_Fermi_level_at_the_window's_ends": [0.44, 0.44]}}, "by_place": {"about": "r²SCAN's binding at each unlike place that it relaxed, with the charge +1 there and in the perfect crystal.", "columns": ["x from the core's middle (Å)", "y", "the clean site's volume (% over the crystal's)", "nearest atoms", "binding (eV)"], "rows": [[0.0, 1.1, 3.1, "10 Si at 2.67–3.28 Å", 0.48], [0.0, -0.5, 5.4, "10 Si at 2.62–3.22 Å", 0.4], [4.1, -1.4, 3.0, "11 Si at 2.50–3.11 Å", 0.15], [-2.8, -4.1, 2.7, "10 Si at 2.45–2.81 Å", 0.04]]}, "structures_in_r²SCAN": {"about": "Of the main states. Atoms are given in Å from the guest, with z along the line, and at the core y normal to {111}. The crystal's nearest neighbours are 2.36 Å apart. An interstitial's clean site is the six nearest atoms of the clean cell. A Löwdin charge depends on its basis, and suits only a comparison of the two places.", "clean_core": {"period_ang": 7.7, "in_7.70_ang_of_line": {"rings_of_3_4_5_or_7_atoms": {"5": 3}, "atoms_without_their_four_usual_neighbours": {}}, "shortest_and_longest_bonds_ang": {"Si–Si": [2.31, 2.46]}, "least_and_greatest_bond_angle_deg": [90, 126]}, "at_the_core": {"ang_from_the_core's_middle": 1.1, "side": "the extra half-plane's (compressed)", "clean_site's_Voronoi_volume_percent_over_the_crystal's": 3.1, "electron's_potential_energy_at_the_clean_site_over_the_far_atoms'_eV": 0.01, "nearest_atoms": "10 Si at 2.67–3.28 Å", "host_atoms_that_moved_over_0.3_bonds": 0, "Lowdin_charge_e": 0.76, "moment_added_to_the_cell_muB": 0.0, "charge_correction_eV": 0.07, "atoms": ["Li 0.00 0.00 0.00", "Si 0.07 -0.25 2.66", "Si 0.09 -0.25 -2.70", "Si -1.87 -1.25 -1.69", "Si 0.10 2.02 -2.01", "Si 0.08 2.02 2.01", "Si 2.00 -1.26 1.63", "Si -0.99 2.70 0.02", "Si -3.00 -0.45 0.27", "Si 3.12 -0.44 -0.33", "Si -2.00 -1.25 2.28", "Si 2.14 -1.27 -2.34", "Si -3.18 1.90 0.19", "Si 3.33 1.92 -0.20", "Si 2.29 2.75 1.77", "Si -1.68 -3.57 -1.23", "Si 2.31 2.75 -2.11", "Si 1.77 -3.60 1.16"]}, "in_the_perfect_crystal": {"nearest_atoms": "10 Si at 2.44–2.75 Å", "host_atoms_that_moved_over_0.3_bonds": 0, "Lowdin_charge_e": 0.75, "moment_added_to_the_cell_muB": 0.0, "charge_correction_eV": 0.07, "atoms": ["Li 0.00 0.00 0.00", "Si 1.15 -0.81 -1.99", "Si 0.00 2.44 0.00", "Si -2.30 -0.81 0.00", "Si 1.15 -0.81 1.99", "Si -2.24 1.58 0.00", "Si 1.12 1.58 -1.94", "Si -1.12 -1.59 -1.94", "Si 1.12 1.58 1.94", "Si -1.12 -1.59 1.94", "Si 2.24 -1.59 0.00"]}}, "run_times": ["r²SCAN relaxation of the host alone in the dipole's cell, with a search for lower electronic states, in our DFT code (576 atoms): 293 s on 32 vCPUs (AMD EPYC).", "a search of a defect's sites and shapes, with the learned potential PET-MAD, 2 runs (576 atoms): 196 to 332 s each on 16 vCPUs (Intel Xeon).", "r²SCAN relaxation of the defect in the dipole's cell, with a search for lower electronic states, in our DFT code, 8 runs (577 atoms): 25 to 60 s each on one H100.", "relaxations with a learned potential, and not DFT, 10 runs (577 atoms): 4 to 22 s each on one shared H100.", "HSE06 single point of the defect in the dipole's cell, with a search for lower electronic states, in our DFT code (577 atoms): 47 s on one H100.", "HSE06 single point of the host alone in the dipole's cell, with a search for lower electronic states, in our DFT code (576 atoms): 46 s on one H100.", "r²SCAN relaxation of carriers that the clean core traps, in the dipole's cell, with a search for lower electronic states, in our DFT code, 2 runs (576 atoms): 335 to 360 s each on 32 vCPUs (AMD EPYC).", "dielectric-dependent r²SCAN hybrid single point of the defect in the dipole's cell, with a search for lower electronic states, in our DFT code (577 atoms): 62 s on one H100.", "dielectric-dependent r²SCAN hybrid single point of the host alone in the dipole's cell, with a search for lower electronic states, in our DFT code (576 atoms): 57 s on one H200.", "r²SCAN relaxation of the host alone in the perfect supercell, with a search for lower electronic states, in our DFT code (576 atoms): 321 s on 32 vCPUs (AMD EPYC).", "r²SCAN relaxation of the defect in the perfect supercell, with a search for lower electronic states, in our DFT code, 2 runs (577 atoms): 25 to 32 s each on one H100.", "HSE06 single point of the defect in the perfect supercell, with a search for lower electronic states, in our DFT code (577 atoms): 47 s on one H100.", "HSE06 single point of the host alone in the perfect supercell, with a search for lower electronic states, in our DFT code (576 atoms): 47 s on one H100.", "dielectric-dependent r²SCAN hybrid single point of the defect in the perfect supercell, with a search for lower electronic states, in our DFT code (577 atoms): 60 s on one H100.", "dielectric-dependent r²SCAN hybrid single point of the host alone in the perfect supercell, with a search for lower electronic states, in our DFT code (576 atoms): 56 s on one H200."]}